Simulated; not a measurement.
{"formula": "Mn3Al9Si", "space_group": "P6_3/mmc", "property": "core-level binding energy in X-ray photoemission", "of": {"line": "Mn 2p3/2"}, "method": {"name": "HSE06 without the valence electrons' spin–orbit coupling, with a core electron lifted to the Fermi level on one atom in a supercell of 78 atoms, and the valence electrons relaxed (ΔSCF)", "program": "dft", "known_error": "In our tests without moments, this calculation in HSE06 put 15 measured lines of elements past Ti too low by 0.4 to 2.8 eV, so only differences between one element's crystals should be set against measurements."}, "notes": ["Whether the hole leaves its atom in the same spin state wasn't checked.", "The energies are the calculation's own, with no measured line to set their scale. In the supercell, the DFT code's search for a lower state of the electrons was off. Satellites, vibrations and surfaces are left out.", "The remaining notes are on the crystal's structure and ground state.", "r²SCAN can give a metal moments that are too large, or that the real one lacks, and can choose the wrong order."], "caution": "Some of these results are doubtful; see the notes after them.", "values": {"binding_energy_from_the_fermi_level_eV": 637.34, "counted_from": "the Fermi level"}, "structure": {"cell": {"a": 7.47, "c": 7.677}, "sites": [["Mn", "6h", 0.1166, 0.2332, 0.25], ["Al", "6h", 0.4574, 0.9148, 0.25], ["Al", "12k", 0.2026, 0.4052, 0.562], ["Si", "2a", 0, 0, 0]], "relaxed_in": "r²SCAN", "starting_structure": "a calculated one from the Materials Project"}, "ground_state": {"method": "r²SCAN", "program": "dft", "energy_above_hull_meV_per_atom": 0, "magnetic_order": "ferromagnetic"}, "notes_on_the_results": {"notes": ["The same calculation in plain r²SCAN gives 641.25 eV. Part of that difference is the core's own, and alike in all of the element's crystals.", "The spins were started in the crystal's ferromagnetic order. The calculated moment on Mn, if it is real, would split the line into a multiplet. The hole's spin is lined up with it in the cheaper way, and only that one energy is given."]}, "run_times": {"this_property": ["HSE06 single point (26 atoms, 108 k-points, spin-polarised): 9.1 min on 16 vCPUs (AMD EPYC).", "HSE06 ΔSCF core-level binding energy from a ground state and a core-hole run (78 atoms, 36 k-points, spin-polarised): 2.8 h on 32 vCPUs (Intel Xeon).", "r²SCAN single point (26 atoms, 108 k-points, spin-polarised): 11 s on 16 vCPUs (AMD EPYC).", "r²SCAN ΔSCF core-level binding energy from a ground state and a core-hole run (78 atoms, 36 k-points, spin-polarised): 8.4 min on 16 vCPUs (AMD EPYC).", "Together these used 94 vCPU-hours."]}}